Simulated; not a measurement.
{"series": "infrared bands: dissociative adsorption, as the crystal changes (reaction: SiH₃CH₃(g) → SiH₂CH₃* + H*; face: (110); cover of the other sites: H; site: two bonded surface atoms)", "what_changes": "the crystal", "about": "These values are gathered from the members' own records, and the series may have further members that aren't given here. A pair of members is compared in the methods that have both. The methods disagree on it if two put it in opposite orders, each by more than any stated margin, and it's otherwise too close to tell if one is within that margin. Signs are counted likewise. A percentage is null where the mean size is within the margin. Agreement between methods doesn't show that they're right.", "quantities": [{"quantity": "the harmonic wavenumber of the mean C–H stretch of CH₃ on M, after the step, in cm⁻¹", "methods_and_checks": ["Plane-wave PAW DFT on slabs in VASP 6.6.1, with each method's force constants at its own minimum, for the atoms around the named group alone. In the quantity's name, M stands for an added group's central atom, A for one of the face's own atoms other than C, N, O or a chalcogen, and Hal for a halogen. A mean is over r²SCAN+rVV10's modes of that motion, by our code's assignment, whatever their phase or intensity, so neither it nor a highest mode need be where a member's band peaks. The other methods' modes are matched to those. Anharmonicity, which these values lack, lowers a stretch of H by about 4%, or more if it's hydrogen-bonded. Against 31 measured bands of groups on semiconductors, r²SCAN+rVV10's wavenumbers (with anharmonicity for stretches of H, and otherwise harmonic) are a median 0.6% off, or 12 cm⁻¹, with 12 too high. 30 are within 6%, and the worst is 7% off. Of 23 differences of 20 cm⁻¹ or more between like bands, 23 have the right sign, and their median error is 30%. That passed our marks, which were a median of 2.5%, nine in ten within 6%, four signs in five, and differences to 50%."], "members": [{"member": "Ge, at two bonded surface atoms (bare Ge and bare Ge)", "note": "Here it's the mean C–H stretch of CH₃ on Si.", "r²SCAN+rVV10": 3075.0, "rev-vdW-DF2": 2992.0, "PBEsol": 3014.0}, {"member": "Si, at two bonded surface atoms (bare Si and bare Si)", "note": "Here it's the mean C–H stretch of CH₃ on Si.", "r²SCAN+rVV10": 3080.0, "rev-vdW-DF2": 2990.0, "PBEsol": 3015.0}], "agreement": {"margin": 10.0, "all methods": {"on_each_member's_sign": {"agree": 2, "disagree": 0}, "on_each_pair's_order": {"agree": 0, "disagree": 0, "too_close_to_tell": 1}}, "rev-vdW-DF2 against r²SCAN+rVV10": {"on_each_member's_sign": {"agree": 2, "disagree": 0}, "on_each_pair's_order": {"agree": 0, "disagree": 0, "too_close_to_tell": 1}, "mean_difference": -86.5, "mean_absolute_difference_as_percent_of_the_mean_size": 2.8, "mean_absolute_difference_in_changes_between_members_as_percent_of_their_mean_size": null}, "PBEsol against r²SCAN+rVV10": {"on_each_member's_sign": {"agree": 2, "disagree": 0}, "on_each_pair's_order": {"agree": 0, "disagree": 0, "too_close_to_tell": 1}, "mean_difference": -63.0, "mean_absolute_difference_as_percent_of_the_mean_size": 2.0, "mean_absolute_difference_in_changes_between_members_as_percent_of_their_mean_size": null}}}, {"quantity": "the harmonic wavenumber of the mean M–H stretch of MH₂, after the step, in cm⁻¹", "methods_and_checks": ["Plane-wave PAW DFT on slabs in VASP 6.6.1, with each method's force constants at its own minimum, for the atoms around the named group alone. In the quantity's name, M stands for an added group's central atom, A for one of the face's own atoms other than C, N, O or a chalcogen, and Hal for a halogen. A mean is over r²SCAN+rVV10's modes of that motion, by our code's assignment, whatever their phase or intensity, so neither it nor a highest mode need be where a member's band peaks. The other methods' modes are matched to those. Anharmonicity, which these values lack, lowers a stretch of H by about 4%, or more if it's hydrogen-bonded. Against 31 measured bands of groups on semiconductors, r²SCAN+rVV10's wavenumbers (with anharmonicity for stretches of H, and otherwise harmonic) are a median 0.6% off, or 12 cm⁻¹, with 12 too high. 30 are within 6%, and the worst is 7% off. Of 23 differences of 20 cm⁻¹ or more between like bands, 23 have the right sign, and their median error is 30%. That passed our marks, which were a median of 2.5%, nine in ten within 6%, four signs in five, and differences to 50%."], "members": [{"member": "Ge, at two bonded surface atoms (bare Ge and bare Ge)", "note": "Here it's the mean Si–H stretch of SiH₂ on C and Ge.", "r²SCAN+rVV10": 2203.0, "rev-vdW-DF2": 2136.0, "PBEsol": 2127.0}, {"member": "Si, at two bonded surface atoms (bare Si and bare Si)", "note": "Here it's the mean Si–H stretch of SiH₂ on C and Si.", "r²SCAN+rVV10": 2202.0, "rev-vdW-DF2": 2134.0, "PBEsol": 2128.0}], "agreement": {"margin": 10.0, "all methods": {"on_each_member's_sign": {"agree": 2, "disagree": 0}, "on_each_pair's_order": {"agree": 0, "disagree": 0, "too_close_to_tell": 1}}, "rev-vdW-DF2 against r²SCAN+rVV10": {"on_each_member's_sign": {"agree": 2, "disagree": 0}, "on_each_pair's_order": {"agree": 0, "disagree": 0, "too_close_to_tell": 1}, "mean_difference": -67.5, "mean_absolute_difference_as_percent_of_the_mean_size": 3.1, "mean_absolute_difference_in_changes_between_members_as_percent_of_their_mean_size": null}, "PBEsol against r²SCAN+rVV10": {"on_each_member's_sign": {"agree": 2, "disagree": 0}, "on_each_pair's_order": {"agree": 0, "disagree": 0, "too_close_to_tell": 1}, "mean_difference": -75.0, "mean_absolute_difference_as_percent_of_the_mean_size": 3.4, "mean_absolute_difference_in_changes_between_members_as_percent_of_their_mean_size": null}}}, {"quantity": "the harmonic wavenumber of the highest heavy-atom stretch of CH₃ on M, after the step, in cm⁻¹", "methods_and_checks": ["Plane-wave PAW DFT on slabs in VASP 6.6.1, with each method's force constants at its own minimum, for the atoms around the named group alone. In the quantity's name, M stands for an added group's central atom, A for one of the face's own atoms other than C, N, O or a chalcogen, and Hal for a halogen. A mean is over r²SCAN+rVV10's modes of that motion, by our code's assignment, whatever their phase or intensity, so neither it nor a highest mode need be where a member's band peaks. The other methods' modes are matched to those. Anharmonicity, which these values lack, lowers a stretch of H by about 4%, or more if it's hydrogen-bonded. Against 31 measured bands of groups on semiconductors, r²SCAN+rVV10's wavenumbers (with anharmonicity for stretches of H, and otherwise harmonic) are a median 0.6% off, or 12 cm⁻¹, with 12 too high. 30 are within 6%, and the worst is 7% off. Of 23 differences of 20 cm⁻¹ or more between like bands, 23 have the right sign, and their median error is 30%. That passed our marks, which were a median of 2.5%, nine in ten within 6%, four signs in five, and differences to 50%."], "members": [{"member": "Ge, at two bonded surface atoms (bare Ge and bare Ge)", "note": "Here it's the highest heavy-atom stretch of CH₃ on Si.", "r²SCAN+rVV10": 706.0, "rev-vdW-DF2": 684.0, "PBEsol": 690.0}, {"member": "Si, at two bonded surface atoms (bare Si and bare Si)", "note": "Here it's the highest heavy-atom stretch of CH₃ on Si.", "r²SCAN+rVV10": 705.0, "rev-vdW-DF2": 683.0, "PBEsol": 689.0}], "agreement": {"margin": 10.0, "all methods": {"on_each_member's_sign": {"agree": 2, "disagree": 0}, "on_each_pair's_order": {"agree": 0, "disagree": 0, "too_close_to_tell": 1}}, "rev-vdW-DF2 against r²SCAN+rVV10": {"on_each_member's_sign": {"agree": 2, "disagree": 0}, "on_each_pair's_order": {"agree": 0, "disagree": 0, "too_close_to_tell": 1}, "mean_difference": -22.0, "mean_absolute_difference_as_percent_of_the_mean_size": 3.1, "mean_absolute_difference_in_changes_between_members_as_percent_of_their_mean_size": null}, "PBEsol against r²SCAN+rVV10": {"on_each_member's_sign": {"agree": 2, "disagree": 0}, "on_each_pair's_order": {"agree": 0, "disagree": 0, "too_close_to_tell": 1}, "mean_difference": -16.0, "mean_absolute_difference_as_percent_of_the_mean_size": 2.3, "mean_absolute_difference_in_changes_between_members_as_percent_of_their_mean_size": null}}}, {"quantity": "the harmonic wavenumber of the mean umbrella of CH₃ on M, after the step, in cm⁻¹", "methods_and_checks": ["Plane-wave PAW DFT on slabs in VASP 6.6.1, with each method's force constants at its own minimum, for the atoms around the named group alone. In the quantity's name, M stands for an added group's central atom, A for one of the face's own atoms other than C, N, O or a chalcogen, and Hal for a halogen. A mean is over r²SCAN+rVV10's modes of that motion, by our code's assignment, whatever their phase or intensity, so neither it nor a highest mode need be where a member's band peaks. The other methods' modes are matched to those. Anharmonicity, which these values lack, lowers a stretch of H by about 4%, or more if it's hydrogen-bonded. Against 31 measured bands of groups on semiconductors, r²SCAN+rVV10's wavenumbers (with anharmonicity for stretches of H, and otherwise harmonic) are a median 0.6% off, or 12 cm⁻¹, with 12 too high. 30 are within 6%, and the worst is 7% off. Of 23 differences of 20 cm⁻¹ or more between like bands, 23 have the right sign, and their median error is 30%. That passed our marks, which were a median of 2.5%, nine in ten within 6%, four signs in five, and differences to 50%."], "members": [{"member": "Ge, at two bonded surface atoms (bare Ge and bare Ge)", "note": "Here it's the mean umbrella of CH₃ on Si.", "r²SCAN+rVV10": 1263.0, "rev-vdW-DF2": 1234.0, "PBEsol": 1204.0}, {"member": "Si, at two bonded surface atoms (bare Si and bare Si)", "note": "Here it's the mean umbrella of CH₃ on Si.", "r²SCAN+rVV10": 1262.0, "rev-vdW-DF2": 1234.0, "PBEsol": 1205.0}], "agreement": {"margin": 10.0, "all methods": {"on_each_member's_sign": {"agree": 2, "disagree": 0}, "on_each_pair's_order": {"agree": 0, "disagree": 0, "too_close_to_tell": 1}}, "rev-vdW-DF2 against r²SCAN+rVV10": {"on_each_member's_sign": {"agree": 2, "disagree": 0}, "on_each_pair's_order": {"agree": 0, "disagree": 0, "too_close_to_tell": 1}, "mean_difference": -28.5, "mean_absolute_difference_as_percent_of_the_mean_size": 2.3, "mean_absolute_difference_in_changes_between_members_as_percent_of_their_mean_size": null}, "PBEsol against r²SCAN+rVV10": {"on_each_member's_sign": {"agree": 2, "disagree": 0}, "on_each_pair's_order": {"agree": 0, "disagree": 0, "too_close_to_tell": 1}, "mean_difference": -58.0, "mean_absolute_difference_as_percent_of_the_mean_size": 4.6, "mean_absolute_difference_in_changes_between_members_as_percent_of_their_mean_size": null}}}, {"quantity": "the harmonic wavenumber of the mean scissor of MH₂, after the step, in cm⁻¹", "methods_and_checks": ["Plane-wave PAW DFT on slabs in VASP 6.6.1, with each method's force constants at its own minimum, for the atoms around the named group alone. In the quantity's name, M stands for an added group's central atom, A for one of the face's own atoms other than C, N, O or a chalcogen, and Hal for a halogen. A mean is over r²SCAN+rVV10's modes of that motion, by our code's assignment, whatever their phase or intensity, so neither it nor a highest mode need be where a member's band peaks. The other methods' modes are matched to those. Anharmonicity, which these values lack, lowers a stretch of H by about 4%, or more if it's hydrogen-bonded. Against 31 measured bands of groups on semiconductors, r²SCAN+rVV10's wavenumbers (with anharmonicity for stretches of H, and otherwise harmonic) are a median 0.6% off, or 12 cm⁻¹, with 12 too high. 30 are within 6%, and the worst is 7% off. Of 23 differences of 20 cm⁻¹ or more between like bands, 23 have the right sign, and their median error is 30%. That passed our marks, which were a median of 2.5%, nine in ten within 6%, four signs in five, and differences to 50%."], "members": [{"member": "Ge, at two bonded surface atoms (bare Ge and bare Ge)", "note": "Here it's the mean scissor of SiH₂ on C and Ge.", "r²SCAN+rVV10": 935.0, "rev-vdW-DF2": 900.0, "PBEsol": 876.0}, {"member": "Si, at two bonded surface atoms (bare Si and bare Si)", "note": "Here it's the mean scissor of SiH₂ on C and Si.", "r²SCAN+rVV10": 934.0, "rev-vdW-DF2": 901.0, "PBEsol": 878.0}], "agreement": {"margin": 10.0, "all methods": {"on_each_member's_sign": {"agree": 2, "disagree": 0}, "on_each_pair's_order": {"agree": 0, "disagree": 0, "too_close_to_tell": 1}}, "rev-vdW-DF2 against r²SCAN+rVV10": {"on_each_member's_sign": {"agree": 2, "disagree": 0}, "on_each_pair's_order": {"agree": 0, "disagree": 0, "too_close_to_tell": 1}, "mean_difference": -34.0, "mean_absolute_difference_as_percent_of_the_mean_size": 3.6, "mean_absolute_difference_in_changes_between_members_as_percent_of_their_mean_size": null}, "PBEsol against r²SCAN+rVV10": {"on_each_member's_sign": {"agree": 2, "disagree": 0}, "on_each_pair's_order": {"agree": 0, "disagree": 0, "too_close_to_tell": 1}, "mean_difference": -57.5, "mean_absolute_difference_as_percent_of_the_mean_size": 6.2, "mean_absolute_difference_in_changes_between_members_as_percent_of_their_mean_size": null}}}]}